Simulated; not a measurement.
{"formula": "LaCo2BC", "space_group": "Cmcm", "property": "magnetic moments under pressure", "method": {"name": "r²SCAN, from cells of slightly less and more volume with the shape and atoms relaxed, at 0 K", "program": "dft", "known_error": "In our tests of r²SCAN on three strongly magnetic metals, the net moment's fall with pressure was within 12% of the measured one in two of them, but three times too small in YFe₂, and in 29 crystals whose d ln m/d ln V was 1 or more, another meta-GGA found no magnetic order in half, and typically differed by a factor of two in the rest."}, "caution": "Some of these results are doubtful; see the notes after them.", "values": {"log_moment_slope_with_log_volume": 6.33, "hydrostatic_bulk_modulus_GPa": 138}, "structure": {"cell": {"a": 3.898, "b": 10.044, "c": 6.554}, "sites": [["La", "4c", 0, 0.4484, 0.25], ["Co", "8f", 0, 0.1734, 0.0565], ["B", "4c", 0, 0.7351, 0.25], ["C", "4a", 0, 0, 0]], "relaxed_in": "r²SCAN", "starting_structure": "a guess, made by putting other elements into a structure that a learned potential had relaxed, and scaling its cell"}, "ground_state": {"method": "r²SCAN", "program": "dft", "energy_above_hull_meV_per_atom": 367, "magnetic_order": "antiferromagnetic"}, "notes_on_the_results": {"notes": ["With 2% less and more volume (steps of 0.02 in ln V), and the shape and atoms relaxed, in the same magnetic order, the pressure changes by +2.87 and −2.64 GPa, which is a bulk modulus of 138 GPa. Each 1% of volume changes a by 0.39%, b by 0.22% and c by 0.39%.", "The integral of the spin density's size, which is 0.45 μB per atom, changes by −14.04% when squeezed and by +11.29% when stretched, so d ln m/d ln V is 6.33.", "Its elastic constants didn't settle whether the structure is mechanically stable, and these results are for it with its symmetry kept.", "The remaining notes are on the crystal's structure and ground state.", "DFT often gives a metal weak moments that the real one lacks, so this one's may not be real."]}, "run_times": {"this_property": ["r²SCAN relaxation in a fixed cell, 8 runs (20 atoms, 360 k-points, spin-polarised): from 36 s (2 steps) to 2.5 min (5 steps) on 16 vCPUs (Intel Xeon), summing to 10 min."]}}